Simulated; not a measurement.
{"formula": "AlAs", "space_group": "P6_3/mmc", "property": "relaxed structure and formation energy", "method": {"name": "r²SCAN", "program": "our DFT code", "known_error": "On compounds other than oxides and halides in our tests, it missed measured formation enthalpies by 0.06 eV per atom and volumes by 1.6% on average. Its competing phases and elements may have used any of our builds. Put on one zero, their energies agreed within 0.13 meV per atom in nine of ten, but about one magnetic run in fifty ended in another state."}, "notes": ["A learned potential took the relaxation's first steps, and DFT finished it. No distortion of lower symmetry was looked for, except any that an order of spins or orbitals brings, so the crystal may be unstable against one.", "The hull is built from a list of measured and predicted phases of these elements, in the same method. Most of those were relaxed by a learned potential and then loosely by DFT, which in a few left the potential's cell as it was.", "The states at the Fermi level are averaged over about 0.1 eV.", "The formation energy is relative to fcc Al and black As (not its usual form).", "A real form can lie above another if it is made at high pressure or temperature. DFT can also misrank two forms, as r²SCAN puts rutile above anatase, and hcp Co above bcc.", "The list of phases keeps few compounds that are far from stable, so others may well be bound, and the lowest mixture would then be lower."], "values": {"formation_energy_eV_per_atom": -0.308, "energy_above_hull_meV_per_atom": 318, "cohesive_energy_eV_per_atom": 3.54, "band_gap_eV": 0.0, "states_at_fermi_level_per_eV_per_atom": 0.14, "unenhanced_sommerfeld_coefficient_mJ_per_K2_per_mol_of_atoms": 0.33, "density_g_per_cm3": 4.68, "volume_Å3_per_atom": 18.07, "magnetic_order": "none", "dimensions_of_bonding": 3, "is_polar": false, "nearest_neighbours_Å": {"Al–As": 2.63}, "neighbours": {"Al": "6 As at 2.63 Å and 2 Al at 2.95 Å [AlAs₆ octahedron]", "As": "6 Al at 2.63 Å"}, "lowest_mixture_of_other_formulas": [{"formula": "Al", "share_of_atoms": 0.5}, {"formula": "As", "share_of_atoms": 0.5}], "energy_above_that_mixture_meV_per_atom": -308}, "measured": ["Measured on AlAs (F-43m): band gap 2.15 eV (300 K).", "Measured on AlAs (F-43m): band gap 2.13 eV (indirect).", "Measured on AlAs (F-43m): band gap 2.16 eV.", "Measured on AlAs (F-43m): cohesive energy 3.78 eV per atom.", "Measured on AlAs (sphalerite, F-43m): cohesive energy 172.35 kcal/mol, or 3.7369 eV per atom (heat of atomization from formation and evaporation heats).", "Measured on AlAs (zincblende, F-43m): cohesive energy 774 kJ/mol (298 K, atomization enthalpy from thermochemical data).", "Measured on AlAs (F-43m): density 3.7 g/cm³.", "Measured on AlAs (cubic, F-43m): density 3.76 g/cm³ (300 K).", "Measured on AlAs (F-43m): density 3.79 g/cm³ (298 K).", "Measured on AlAs (F-43m): formation enthalpy -28 kcal/mol.", "Measured on AlAs (F-43m): formation enthalpy -27.8 kcal/mol (298 K).", "Measured on AlAs (F-43m): formation enthalpy -27.8 kcal/mol, or -0.603 eV/atom (298 K).", "Measured on AlAs (F-43m): volume 22.67 Å³/atom (diffraction)."], "structure": {"cell": {"a": 3.761, "c": 5.902}, "sites": [["Al", "2a", 0, 0, 0], ["As", "2c", "1/3", "2/3", 0.25]], "relaxed_in": "r²SCAN", "before_relaxation": {"source": "a calculated one from the Materials Project", "space_group": "P6_3/mmc", "cell": {"a": 3.785, "c": 5.996}, "sites": [["Al", "2a", 0, 0, 0], ["As", "2c", "1/3", "2/3", 0.25]]}}, "repeats": [{"of": "relaxation and ground state", "report": ["VASP relaxed AlAs again in r²SCAN, from our DFT code's structure but with its own starting spins, with VASP's own PAW files and energies of the elements. Our DFT code's values are in brackets.", "It has space group P6_3/mmc, with a = 3.758 Å (3.761 Å), c = 5.899 Å (5.902 Å).", "Formation energy: −0.311 eV per atom (−0.308).", "Volume: 18.04 Å³ per atom (18.07).", "Gap: 0.00 eV (0.00)."], "run_times": {"this_calculation": ["The learned potential PET-OMat, finite-difference Hessian to precondition DFT's relaxation, 2 runs (4 atoms): 8 to 10 s each on 4 vCPUs (AMD EPYC)."]}}], "notes_on_the_results": {"notes": ["Through its 6 As, Al shares faces with 2 Al, edges with 6 Al, and corners with 12 Al (Al–As–Al 131°).", "The crystal lies 318 meV per atom above another structure of this formula, a measured one (COD 1540257) in space group F-43m. That structure has a formation energy of −0.626 eV per atom and 22.9 Å³ per atom, and is listed with 2 atoms in its primitive cell. On its own mesh of k-points, that structure's gap is 1.9 eV in r²SCAN.", "The relaxed crystal is itself among the listed phases, one from the Materials Project, and the Materials Project or the COD lists a sample in its space group.", "No moments survive from a start with parallel spins."]}, "run_times": {"relaxation_and_ground_state": ["Our DFT code, r²SCAN single point, 3 runs (4 atoms): from 5 s (600 k-points, light settings) to 6 s (600 k-points, spin-polarised, light settings) on 4 vCPUs (AMD EPYC), summing to 17 s.", "Our DFT code, r²SCAN relaxation (4 atoms, 700 k-points, 6 steps): 7 s on 4 vCPUs (AMD EPYC).", "Our DFT code, r²SCAN relaxation (4 atoms, 3,300 k-points, 5 steps): 6 s on 16 vCPUs (AMD EPYC).", "Our DFT code, r²SCAN single point with band energies (4 atoms, 847 k-points, bands at 232 k-points): 6 s on 4 vCPUs (AMD EPYC).", "Together these used 3.6 vCPU-minutes."]}}